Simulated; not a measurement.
{"formula": "C15H13BrO4", "space_group": "P-1", "property": "effective masses", "method": {"name": "r²SCAN+rVV10 without spin–orbit coupling or phonons, as the bare bands' conductivity masses, averaged over each edge's carriers at 300 K", "program": "The DFT code and BoltzTraP2 26.3.1"}, "notes": ["A carrier's mass is the harmonic mean over directions.", "The distance to the next band is the least at one k-point, among the states within 0.1 eV of the edge.", "A density-of-states mass gives the effective density of states at 300 K, and can lie under the conductivity mass where a band isn't parabolic.", "Coordinates of k are in the reciprocal axes of the conventional cell.", "The remaining notes are on the crystal's structure and ground state.", "In a crystal of molecules, the gap in r²SCAN+rVV10 was typically 35 to 45% narrower than by G₀W₀ in our tests."], "values": {"electron_mass_mₑ": 8.1, "electron_masses_by_direction_mₑ": {"at 11° from a": 4.2, "at 14° from [11−1]": 13, "at 19° from [111]": 17}, "electron_density_of_states_mass_mₑ": 6.1, "effective_density_of_conduction_states_at_300_K_per_cm3": 3.8e+20, "conduction_bottom_at": "Γ", "distance_to_the_next_conduction_band_eV": 0.05, "hole_mass_mₑ": 17, "hole_masses_by_direction_mₑ": {"at 13° from [10−1]": 9.3, "at 11° from b": 28, "at 25° from the normal to the bc plane": 36}, "hole_density_of_states_mass_mₑ": 9.7, "effective_density_of_valence_states_at_300_K_per_cm3": 7.5e+20, "valence_top_at": "zone-boundary point k = (0, 0.5, 0)", "distance_to_the_next_valence_band_eV": 0.0}, "structure": {"cell": {"a": 6.592, "b": 7.932, "c": 13.235, "alpha": 101.82, "beta": 93.09, "gamma": 109.53}, "sites": [["C", "2i", 0.0133, 0.0645, 0.2322], ["C", "2i", 0.0664, 0.2654, 0.0115], ["C", "2i", 0.0427, 0.8473, 0.0841], ["C", "2i", 0.0485, 0.6611, 0.9185], ["C", "2i", 0.1221, 0.4519, 0.6604], ["C", "2i", 0.2543, 0.1105, 0.4355], ["C", "2i", 0.2593, 0.1466, 0.252], ["C", "2i", 0.2619, 0.8855, 0.1128], ["C", "2i", 0.2698, 0.7009, 0.9441], ["C", "2i", 0.3042, 0.9394, 0.3966], ["C", "2i", 0.3287, 0.2464, 0.367], ["C", "2i", 0.3583, 0.8965, 0.3017], ["C", "2i", 0.3681, 1.0037, 0.2191], ["C", "2i", 0.3748, 0.812, 0.0408], ["C", "2i", 0.4294, 0.6467, 0.6069], ["H", "2i", -0.0365, 0.572, 0.8441], ["H", "2i", 0.0145, 0.5262, 0.6481], ["H", "2i", 0.0885, 0.3904, 0.7267], ["H", "2i", 0.0799, 0.0765, 0.4388], ["H", "2i", 0.1059, 0.3465, 0.5902], ["H", "2i", 0.2392, 0.296, 0.0291], ["H", "2i", 0.2545, 0.3517, 0.3854], ["H", "2i", 0.302, 0.8512, 0.4496], ["H", "2i", 0.3049, 0.2459, 0.203], ["H", "2i", 0.3356, 0.1746, 0.5153], ["H", "2i", 0.359, 0.6442, 0.8885], ["H", "2i", 0.4531, 0.1556, 0.9376], ["H", "2i", 0.4601, 0.9244, 0.7856], ["O", "2i", 0.081, 0.083, 0.8494], ["O", "2i", 0.1043, 0.8759, 0.7168], ["O", "2i", 0.3258, 0.6169, 0.5228], ["O", "2i", 0.3439, 0.5777, 0.6855], ["Br", "2i", 0.4497, 0.6892, 0.2677]], "relaxed_in": "r²SCAN+rVV10", "starting_structure": "a measured one from the Crystallography Open Database"}, "ground_state": {"method": "r²SCAN+rVV10", "program": "dft", "energy_above_hull_meV_per_atom": 230, "magnetic_order": "none"}, "notes_on_the_results": {"notes": ["The remaining notes are on the crystal's structure and ground state.", "Its volume ends 6% smaller than in the measured structure from which it began. The calculation leaves out thermal and zero-point expansion."], "on_the_method": {"known_error": "We have no test on crystals of molecules or on bands as narrow as its electrons' and holes', whose masses depend strongly on the functional, and whose real carriers often hop as small polarons."}}, "run_times": {"this_property": ["r²SCAN+rVV10 single point with band energies, 6 runs (66 atoms, 18 k-points): from 9 s (bands at 1 k-point) to 97 s (bands at 320 k-points) on 16 vCPUs (Intel Xeon), summing to 5.9 min.", "BoltzTraP2, band interpolation and Boltzmann transport (66 atoms, 8 bands, 331 irreducible k-points): 8 s on 4 vCPUs (AMD EPYC).", "Together these used 95 vCPU-minutes."]}}